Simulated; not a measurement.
{"formula": "ZrC", "space_group": "Fm-3m", "property": "relaxed structure and ground state", "method": {"name": "RPBE", "program": "dft", "in_general": "The crystal is relaxed with density functional theory in a plane-wave PAW code, using RPBE, a GGA functional, with spin. DFT starts from a learned potential's guess (PET-MAD or PET-OMat) where that lies near the starting structure, and from the starting structure too where the guess goes far. A few collinear magnetic orders are tried wherever a moment survives, and the relaxation keeps the starting symmetry unless such an order lowers it. All this is at 0 K, for perfectly ordered crystals, without zero-point energy, spin–orbit coupling, a Hubbard U or long-range dispersion forces."}, "values": {"volume_Å3_per_atom": 13.25, "density_g_per_cm3": 6.47, "formation_energy_eV_per_atom": -0.82, "band_gap_eV": 0.0, "magnetic_order": "none"}, "structure": {"cell": {"a": 4.733}, "sites": [["Zr", "4a", 0, 0, 0], ["C", "4b", 0.5, 0.5, 0.5]], "relaxed_in": "RPBE", "starting_structure": "a measured one from the Crystallography Open Database", "before_relaxation": {"space_group": "Fm-3m", "cell": {"a": 4.7}, "sites": [["Zr", "4a", 0, 0, 0], ["C", "4b", 0.5, 0.5, 0.5]]}}, "measured": ["Measured at 298 K: a = 4.700 Å (Journal of Solid State Chemistry, 2012; COD 1562921). The relaxed volume is 2.1% larger."], "notes_on_the_results": {"notes": ["Relaxed ZrC: space group Fm-3m, 2 atoms in the primitive cell, 13.25 Å³ per atom, 6.47 g/cm³", "Neighbours: Zr has 6 C at 2.37 Å and 12 Zr at 3.35 Å [ZrC₆ octahedron]. C has 6 Zr at 2.37 Å.", "Formation energy: −0.820 eV per atom, from hcp Zr (space group P6_3/mmc) and graphite (space group P6_3/mmc).", "Magnetism: no moments. No lower state came from starting with parallel spins.", "Band gap (RPBE): none, so it is a metal. Its electrons could fill whole bands, but these overlap the next by at least 1.29 eV. The density of states at the Fermi level, averaged over about 0.1 eV, is 0.15 per eV per atom."]}, "run_times": {"this_calculation": ["RPBE single point, 4 runs (2 atoms): from 1 s (7×7×7 k-mesh, spin-polarised) to 2 s (2,000 k-points, spin-polarised, light settings) on 4 vCPUs (Intel Xeon), summing to 5 s.", "RPBE relaxation, 2 runs (2 atoms, 4 steps): 3 s (15×15×15 k-mesh) and 13 s (20×20×20 k-mesh) on 4 vCPUs (Intel Xeon).", "RPBE single point with band energies (2 atoms, 12×12×12 k-mesh, bands at 256 k-points): 1 s on 4 vCPUs (Intel Xeon).", "Together these used 88 vCPU-seconds."]}}